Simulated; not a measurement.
{"formula": "Tl3AsSe3", "space_group": "R3m", "property": "band gap", "method": {"name": "HSE06, without phonons or spin–orbit coupling, but for the values that name the coupling", "program": "dft", "known_error": "In our tests on 150 semiconductors to which it gave 1 to 4 eV, HSE06 missed the measured gap by 0.3 eV on average, and was up to about 1 eV too narrow in ionic ones."}, "notes": ["The change that spin–orbit coupling makes to the gap is from HSE06 made self-consistent with it.", "In our tests on 16 gaps under 4 eV, HSE06 with the coupling was 0.2 eV narrower than measured on average, and it can be 1 eV narrower in an ionic crystal.", "Coordinates of k are in the reciprocal axes of the conventional cell."], "values": {"band_gap_eV": 1.02, "gap_type": "direct", "valence_top_at": "zone-boundary point k = (0, 1, 0.5)", "conduction_bottom_at": "zone-boundary point k = (0, 1, 0.5)", "least_direct_gap_eV": 1.02, "band_gap_with_spin_orbit_eV": 0.92, "least_direct_gap_with_spin_orbit_eV": 0.92}, "measured": ["Measured: band gap 1.3 eV."], "structure": {"cell": {"a": 9.901, "c": 7.114}, "sites": [["Tl", "9b", 0.1287, 0.8713, 0], ["As", "3a", 0, 0, 0.5905], ["Se", "9b", 0.1257, 0.8743, 0.4427]], "relaxed_in": "r²SCAN+rVV10", "starting_structure": "a calculated one from the Materials Project"}, "ground_state": {"method": "r²SCAN+rVV10", "program": "dft", "energy_above_hull_meV_per_atom": 0, "band_gap_eV": 0.74, "band_gap_with_spin_orbit_eV": 0.66, "magnetic_order": "none"}, "run_times": {"this_property": ["HSE06 single point with band energies, 2 runs (7 atoms): 13 s (3×3×3 k-mesh, bands at 1 k-point) and 41 s (100 k-points, bands at 2 k-points) on 16 vCPUs (AMD EPYC).", "HSE06+SOC single point with band energies (7 atoms, 3×3×3 k-mesh, bands at 1 k-point): 2.2 min on 16 vCPUs (AMD EPYC).", "Together these used 49 vCPU-minutes."]}}